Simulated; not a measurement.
{"formula": "MgTa5Ru6", "space_group": "Immm", "property": "orbital make-up of the electronic states", "method": {"name": "r²SCAN, with Löwdin's projections of the states", "program": "our DFT code", "known_error": "In our tests on 61 crystals, our DFT code and VASP agreed within 0.05 eV on a centre and 1 point on a share nine times in ten, but another choice of orbitals often changes a share by 10 to 60% of itself, and typically moves a centre by 0.1 eV, or by 0.3 for an early metal's d and 0.7 for a metal's p."}, "notes": ["Our DFT code projects the states on free atoms' orbitals, made orthogonal by Löwdin's method, and our own script averages over energy, so counts and shares are approximate.", "A shell's centre is the mean energy of the middle 80% of its filled states, over all its element's atoms, and its marks are the means around their 10% and 90% points. Its count includes its share of the bonds, so a formally empty shell has one too.", "Energies are from the Fermi level, and states are counted down to −12 eV, or −17 for Ta 5d. A shell may have gaps between its marks, so its centre is a mean and needn't be a level. Weight in a distant band can pull a mark far out, and the centre too.", "Densities of states are of both spins, and are converged to about 5%, except beside narrow peaks and in dips. Those at the Fermi level are averaged over about 0.1 eV, so beside a steep edge they take in its tail.", "The rest of the states lies in shells that aren't named, such as most elements' outer s, or in no orbital, as between the atoms. Most metals' empty p shells aren't projected on, so their neighbours' counts and shares take in part of that weight.", "These states are calculated without spin–orbit coupling, which would split Ta 5d."], "caution": "The crystal's structure or ground state is in some doubt; see the notes after the results.", "values": {"filled_shells": {"Ta 5d": {"electrons_per_atom": 3.8, "centre_eV": -3.85, "lower_mark_eV": -5.8, "upper_mark_eV": -1.3}, "Ru 4d": {"electrons_per_atom": 7.4, "centre_eV": -3.66, "lower_mark_eV": -5.6, "upper_mark_eV": -1.9}}, "states_at_the_fermi_level_per_eV_per_atom": 0.79, "mean_states_per_eV_per_atom_in_ranges_from_the_fermi_level": {"−1.5 to 0 eV": 0.28, "−0.3 to 0 eV": 0.46, "0 to 0.3 eV": 1.2, "0 to 1.5 eV": 1.34}, "shares_at_the_fermi_level_percent": {"Ru 4d": 51, "Ta 5d": 42, "the rest": 6}, "states_at_the_fermi_level_per_eV_per_atom_of_its_element": {"Ta 5d": 0.8, "Ru 4d": 0.81}}, "structure": {"cell": {"a": 4.448, "b": 6.274, "c": 13.319}, "sites": [["Mg", "2a", 0, 0, 0], ["Ta", "2d", 0.5, 0, 0.5], ["Ta", "4i", 0, 0, 0.335], ["Ta", "4j", 0.5, 0, 0.1654], ["Ru", "4h", 0, 0.249, 0.5], ["Ru", "8l", 0, 0.25, 0.1681]], "relaxed_in": "r²SCAN", "starting_structure": "a calculated one from the Alexandria database"}, "ground_state": {"method": "r²SCAN", "program": "our DFT code", "energy_above_hull_meV_per_atom": 39, "magnetic_order": "ferromagnetic", "kind_of_order_is_decided_in_this_method": false}, "notes_on_the_results": {"notes": ["Within 1.5 eV of the Fermi level the density of states, per eV and atom and averaged over about 0.1 eV, is highest (1.54) at +0.50 eV. Within 1.5 eV of the Fermi level it is lowest (0.13) at −0.90 eV.", "The remaining notes are on the crystal's structure and ground state.", "The magnetic order is undecided, since the lowest states are too close to rank with confidence. DFT often gives a metal weak moments that the real one lacks, so this one's may not be real."]}, "run_times": {"this_property": ["Our DFT code, r²SCAN single point with density of states (12 atoms, 9×9×9 k-mesh, 16×16×16 k-mesh for the density of states, spin-polarised): 3.0 min on 16 vCPUs (AMD EPYC)."]}}